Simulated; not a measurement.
{"formula": "CsRbSnSe3", "space_group": "C2/m", "property": "Mössbauer parameters", "of": {"nucleus": "119Sn"}, "method": {"name": "r²SCAN+rVV10", "program": "dft", "known_error": "In our tests its isomer shifts missed 27 measured ones by 0.12 mm/s on average, and its splittings were typically a quarter off, and too large for tin(II)."}, "notes": ["The parameters are for atoms at rest. Velocities are for the γ ray of 23.87 keV. The splitting has the sign of eQVzz, for the excited level's tabulated quadrupole moment Q of −132 mb (Stone, IAEA, INDC(NDS)-0833, 2021).", "The isomer shift is against CaSnO₃ or SnO₂, from the density at the nucleus by a straight line that is fitted to the measured shifts of 27 sites. How well it ranks similar crystals hasn't been tested.", "Spin–orbit coupling is left out, which can move the gradients at and beside Sn. In our tests it moved some heavy elements' by next to nothing, and Bi's in Bi₂Se₃ by over half.", "Where the asymmetry is near 1, the signs and Vzz's axis say little.", "The remaining notes are on the crystal's structure and ground state.", "The gap in r²SCAN+rVV10 is typically 20 to 30% too narrow, by our tests."], "values": {"sites": {"Sn": {"isomer_shift_mm_per_s": 1.5, "quadrupole_splitting_mm_per_s": 1.18, "Vzz_1e21_V_per_m2": -12.9, "asymmetry": 0.82, "Vzz_axis": "at 28° to its shortest bond (to Se)"}}}, "structure": {"cell": {"a": 14.477, "b": 7.343, "c": 10.435, "beta": 125.81}, "sites": [["Cs", "4i", 0.1926, 0, 0.822], ["Rb", "4i", 0.4141, 0, 0.6333], ["Sn", "4i", 0.1264, 0, 0.1948], ["Se", "4g", 0, 0.2618, 0], ["Se", "4i", 0.119, 0, 0.4251], ["Se", "4i", 0.3145, 0, 0.2417]], "relaxed_in": "r²SCAN+rVV10", "starting_structure": "a calculated one from the Open Quantum Materials Database"}, "ground_state": {"method": "r²SCAN+rVV10", "program": "dft", "energy_above_hull_meV_per_atom": 0, "magnetic_order": "none"}, "notes_on_the_results": {"notes": ["By Löwdin's projections, Sn's valence shell holds 1.22 s and 2.09 p electrons, of which the p orbital along the axis of Vzz holds 0.73 electrons, and the two across it 0.68 each on average. These counts move charge from anions to cations, so they compare only between sites with like neighbours, and to about 0.03 electron. In our tests an imbalance of under 0.2 electron followed the gradient poorly. In a few test crystals an s electron was worth about +3.6 mm/s of shift, and a p electron −0.4.", "The remaining notes are on the crystal's structure and ground state.", "The crystal's relaxation began in space group P-1 with 12 atoms in the primitive cell, and ended within 0.03 Å of the higher symmetry of space group C2/m."]}, "run_times": {"this_property": ["r²SCAN+rVV10 single point with electric field gradients (12 atoms, 90 k-points): 30 s on 16 vCPUs (Intel Xeon).", "r²SCAN+rVV10 single point (12 atoms, 90 k-points): 32 s on 16 vCPUs (Intel Xeon).", "Together these used 17 vCPU-minutes."]}}